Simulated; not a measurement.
{"property": "capture of carriers at a defect's level", "host": "monoclinic HfO₂", "formula": "HfO2", "space_group": "P2_1/c", "defect": "N on a site of O next to an interstitial Li", "symbol": "N_O–Li_i", "level": "(-1/-2)", "lies_on": "site 1 of O's 2 kinds (4 Hf at a mean 2.20 Å in the crystal)", "series": ["Capture at the levels of N_O–Li_i in monoclinic HfO₂", "Capture at the (-1/-2) level of N_O in monoclinic HfO₂, alone and with a neighbouring defect", "Capture at the (-1/-2) level of Li_i in monoclinic HfO₂, alone and with a neighbouring defect"], "method": "Every value is calculated by DFT, and not measured, in our plane-wave PAW DFT code. Each is under its method's name: the screened hybrid HSE06; DD-r²SCAN, which is r²SCAN with a share of 1/ε∞ = 0.22 of unscreened exact exchange; the middle-range hybrid HISS; or plain r²SCAN, whose gap is too narrow. The cell has 144 sites, on r²SCAN's lattice, with one mean-value k-point and smooth cutoffs centred on 510 eV (HSE06 and HISS) and 540 eV (DD-r²SCAN and r²SCAN). Each charge's start came from a search of many sites, shapes and spins in r²SCAN and HSE06, on an earlier build. HSE06 relaxed those starts. To find two states that a downhill path joins, one charge's structure is then given the other charge and relaxed. Each method relaxed both states at those spins, and followed each along the line through the minima, with closed shells kept unpolarised. Lower electronic states were searched for at both minima's structures, and not at the other points. The points take a looser SCF tolerance than the default, which moved a test's energy by under 0.2 meV. Where the carrier leaves its orbital on the defect, the difference of the two curves is extended as a straight line. Levels have Kumagai and Oba's correction (Phys. Rev. B 89, 195205), and count from that method's own band edges. The ions beyond the cell are added, as a second vibration that a point charge displaces, to the relaxation energies, Huang–Rhys factors, light, barriers and cross-sections. Cross-sections follow Alkauskas, Yan and Van de Walle (Phys. Rev. B 90, 075202), on each method's anharmonic curves. All take HSE06's electron–phonon coupling with the bands within 26 meV of the edge, uncorrected for the cell's charge, and a point charge's Sommerfeld factor at HSE06's harmonic mean mass. That analysis is by our own code. There is no spin–orbit coupling, dispersion term, vibrational entropy or narrowing of the gap by vibrations.", "lab_check": {"result": "This kind missed most of the marks that were set before it was compared with measurements. Only its levels passed. The figures are HSE06's, mostly for Si, Ge and GaN, and no gate oxide or silicon nitride was checked.", "levels": "Passed in HSE06 and DD-r²SCAN, and missed in the other two. 55 of 57 were found, and missed by 0.13 eV on average (10% of the gap), and by up to 0.67. DD-r²SCAN's missed by 0.13, HISS's by 0.18 and r²SCAN's by 0.28. Differences within a host missed by 0.14 eV, which is 90% of their mean size, though those over 0.2 eV had the right sign in 93% of pairs. The only three in oxides (Ga₂O₃ and ZnO) were all about 0.4 eV too shallow (34 to 71% of their depth). HSE06's gaps of GaN and AlN are 8% too narrow, and the other hybrids' 5 to 16% too wide. Oxides' gaps may be further off.", "relaxation_energies": "Missed. 20 were too large by 0.17 eV on average (53% of the measured mean), as an offset and not a factor, and the other hybrids' were larger still. In GaN about 0.07 eV of that comes from how the measured ones are defined. Changes within a host were good to 28%, and those over 0.1 eV had the right sign in 96% of pairs. Ten phonon energies were 37% too low, largely as they leave out the ions beyond the cell.", "light": "Missed. All 16 energies were too low, by 0.45 eV on average (17%; DD-r²SCAN's missed by 12% and HISS's by 11%) and by up to 1.3 in ZnO, though changes over 0.2 eV within a host all had the right sign. Ten widths in GaN were within 11% on average, but their order was unreliable.", "cross_sections": "Missed badly. 30 of 44 got a value. The 16 that release under three times their relaxation energy were off by a median factor of 10, and by up to 10⁵. The other 14 were off by a median factor of about 6,000, and by up to 10¹⁰ or more, nearly all too low, as were all 7 at attractive centres.", "barriers": "Missed. The cross-sections' own had a value for only 11, which missed by 0.02 eV on average, or as much as their size. Of the 16 classical barriers on the curves, 8 were under 0.1 eV, and the rest were 0.12 to 2.3 eV. So a high barrier or a small cross-section here doesn't show that the real capture is slow."}, "known_error": "A random sample, of 69 levels of 25 defects, was repeated in HSE06 in a cell about twice as large, at one k-point. In gaps over 2 eV the levels moved by 0.3% of the gap on average, the relaxation energies by 1.5% of their mean and the barriers by 5% of theirs. In narrower gaps those were 1.3%, 7% and 27%, the last mostly in a few cases. Cross-sections typically moved under twofold, but at worst by over 10⁵ (in Ge). By the later, fuller set of those repeats, about one in nine distances between the minima, and one in seven Huang–Rhys factors, moved by 10% or more. Searching 26 crossings in all coordinates changed their barriers by about 20% of their mean, and lowered 5 by over 0.1 eV. In a small cell, VASP's HSE06 repeated 172 sums of the two relaxation energies to 0.3% of their mean in the wider gaps, and to 0.5% in the narrower. In one more it ended in another electronic state, and was 55% higher. A barrier that rests on an extended curve is rough. Searching 61 defects again, with three times the random moves, found a lower state at 7 of their 183 stable charges (4%).", "definitions": "Q is the mass-weighted distance along the straight line from the higher charge's minimum (x = 0) to the lower's (x = 1). A charge's relaxation energy is its energy at the other's structure above its own minimum. Its phonon energy is from the cell's curvature along Q about that minimum, and its Huang–Rhys factor counts the phonons in its relaxation. A barrier on the curves is the least classical energy at which the two states meet, with the carrier at its band's edge. Tunnelling or a crossing off the line can make a real activation energy far lower, and a repulsive centre's field adds to it. Marcus's is (released − λ)²/4λ, for the mean relaxation energy λ, where the two are within twofold. A capture is inverted if it releases more than the final charge's relaxation energy. Light's energies are vertical ones, between the level and that band's edge. They're given where they lie in the gap and both charges keep the carrier on the defect, and don't show that it glows. A width is at half height, for a Gaussian. It takes one vibration along the line for all those in the cell, and so is narrower than they would give wherever soft and stiff ones both take part. A cross-section is for direct capture by many phonons alone, into one final structure, and is the coefficient over √(3kT/m), with the density-of-states mass. It leaves out capture through excited or hydrogen-like states, other vibrations, Auger capture and light, so a real one can be far larger. The carrier is taken to be in its band, though many oxides trap holes by themselves. A host's atom between the sites, with an empty site beside it, has sometimes just swung aside by about 1 Å, with its bonds whole. A small v is a vacancy.", "notes_with_values_in_HSE06_unless_they_name_another_method": ["In this host HSE06 traps a hole with no defect, about 0.11 eV from its band's edge. So a defect binds one only by as much as its level is deeper than that.", "Some of these results are doubtful; see the notes after them."], "band_gap_eV": {"HSE06": 5.72, "DD-r²SCAN": 6.58, "HISS": 6.58, "r²SCAN": 4.59}, "level_above_valence_band_eV": {"HSE06": 5.62, "DD-r²SCAN": 6.18, "HISS": 6.41, "r²SCAN": 4.8}, "distance_between_the_minima_u½Å": {"HSE06": 2.39, "DD-r²SCAN": 2.44, "HISS": 2.61, "r²SCAN": 2.16}, "longest_move_of_an_atom_Å": {"HSE06": 0.13, "DD-r²SCAN": 0.13, "HISS": 0.14, "r²SCAN": 0.12}, "part_of_each_relaxation_energy_from_ions_beyond_the_cell_eV": 0.28, "states": [{"charge": -1, "net_spin_μB": 1, "structure_in_HSE06": "One Li lies between the sites, with 3 O at 1.80 to 2.03 Å, 1 N at 2.03 Å and 6 Hf at 2.51 to 2.81 Å. One N lies on a 4-fold site of O, with 1 Li at 2.03 Å, 4 Hf at 2.13 to 2.23 Å and 5 O at 2.62 to 2.76 Å. Those two atoms are 2.03 Å apart.", "relaxation_energy_eV": {"HSE06": 0.85, "DD-r²SCAN": 0.89, "HISS": 0.94, "r²SCAN": 0.71}, "phonon_energy_meV": {"HSE06": 27, "DD-r²SCAN": 27, "HISS": 27, "r²SCAN": 26}, "Huang_Rhys_factor": {"HSE06": 24.0, "DD-r²SCAN": 25.0, "HISS": 28.0, "r²SCAN": 20.0}}, {"charge": -2, "net_spin_μB": 0, "structure_in_HSE06": "One Li lies between the sites, with 3 O at 1.80 to 2.14 Å, 1 N at 2.01 Å and 6 Hf at 2.52 to 2.76 Å. One N lies on a 4-fold site of O, with 1 Li at 2.01 Å, 4 Hf at 2.12 to 2.22 Å and 4 O at 2.63 to 2.70 Å. Those two atoms are 2.01 Å apart.", "relaxation_is_a_rough_one_from_an_extended_curve_in": "r²SCAN", "relaxation_energy_eV": {"HSE06": 0.67, "DD-r²SCAN": 0.72, "HISS": 0.77, "r²SCAN": 0.51}, "phonon_energy_meV": {"HSE06": 27, "DD-r²SCAN": 28, "HISS": 28, "r²SCAN": 24}, "Huang_Rhys_factor": {"HSE06": 18.0, "DD-r²SCAN": 19.0, "HISS": 21.0, "r²SCAN": 13.0}}], "electron_capture": {"reaction": "N_O–Li_i(-1) + e⁻ → N_O–Li_i(-2)", "centre": "repulsive", "energy_released_eV": {"HSE06": 0.09, "DD-r²SCAN": 0.4, "HISS": 0.16, "r²SCAN": -0.21}, "barrier_on_the_curves_eV": {"HSE06": 0.15, "DD-r²SCAN": 0.05, "HISS": 0.14, "r²SCAN": 0.28}, "Marcus's_barrier_eV": {"HSE06": 0.15, "DD-r²SCAN": 0.05, "HISS": 0.14, "r²SCAN": 0.28}, "absorbed_light_that_frees_the_carrier_eV": {"HSE06": 0.94, "DD-r²SCAN": 1.28, "HISS": 1.11, "r²SCAN": 0.5}, "direct_multiphonon_cross_section_at_300_K_cm²": {"HSE06": 9.3e-19, "DD-r²SCAN": 6.2e-17, "HISS": 1.4e-18, "r²SCAN": 1.5e-21}, "its_range_among_the_hybrids_in_decades": 1.8, "in_HSE06": {"coupling_eV_per_u½Å": 0.043, "coupling_taken_at": "N_O–Li_i(-2)", "Sommerfeld_factor_at_300_K": 0.009, "coefficient_at_300_K_cm³_per_s": 8.7e-12, "cross_section_cm²": {"150 K": 1.7e-20, "450 K": 6e-18}, "its_activation_energy_near_300_K_eV": 0.13}}, "hole_capture": {"reaction": "N_O–Li_i(-2) + h⁺ → N_O–Li_i(-1)", "centre": "attractive", "energy_released_eV": {"HSE06": 5.62, "DD-r²SCAN": 6.18, "HISS": 6.41, "r²SCAN": 4.8}, "barrier_on_the_curves_eV": {"HSE06": "over 2.5", "DD-r²SCAN": "over 2.5", "HISS": "over 2.5", "r²SCAN": "over 2.5"}, "Marcus's_barrier_eV": {"HSE06": "over 2.5", "DD-r²SCAN": "over 2.5", "HISS": "over 2.5", "r²SCAN": "over 2.5"}, "emitted_light_eV": {"HSE06": 4.78, "DD-r²SCAN": 5.3, "HISS": 5.47, "r²SCAN": 4.09}, "its_width_at_0_K_eV": {"HSE06": 0.48, "DD-r²SCAN": 0.49, "HISS": 0.5, "r²SCAN": 0.46}, "doubts_on_the_cross_section": "In HSE06 the capture releases over three times its relaxation energy, where one vibration gives far too little, and other routes usually take over. The coupling along the line is very weak, as it is where symmetry forbids it, so other vibrations, or a band just past the edge, may carry the capture. An attractive centre often captures much faster through its hydrogen-like states.", "direct_multiphonon_cross_section_at_300_K_cm²": {"HSE06": "under 1e-24", "DD-r²SCAN": "under 1e-24", "HISS": "under 1e-24", "r²SCAN": "under 1e-24"}, "in_HSE06": {"coupling_eV_per_u½Å": 0.0006, "coupling_taken_at": "N_O–Li_i(-2)", "Sommerfeld_factor_at_300_K": 30.0}}, "agreement_between_methods": {"the_level_lies": {"in the gap's upper half": "HSE06, DD-r²SCAN and HISS", "outside the gap": "r²SCAN"}, "the_lower_barrier_on_the_curves_is": {"the electron's": "HSE06, DD-r²SCAN, HISS and r²SCAN"}, "the_electron's_capture_is": {"not inverted": "HSE06, DD-r²SCAN, HISS and r²SCAN"}, "the_hole's_capture_is": {"inverted": "HSE06, DD-r²SCAN, HISS and r²SCAN"}, "range_of_λ_among_the_hybrids_as_percent_of_its_mean": 12}, "atoms_in_HSE06": {"orbital_that_takes_the_carrier": "By Löwdin's projections at x = 0.5 and one k-point, which can make like atoms differ, it has 27% on Hf7 (mostly d), 18% on Hf6 (mostly d) and 17% on Hf2 (mostly d), and 7% on the half of the atoms that is furthest from the defect.", "bonds_and_near_distances_that_change_most_Å_from_-1_to_-2": ["O3–Li1 2.030 → 2.138", "Hf7–O10 2.205 → 2.292", "Hf7–Li1 2.799 → 2.720", "Hf6–O9 2.135 → 2.207", "Hf8–O8 2.103 → 2.037", "O3–Hf1 2.292 → 2.236"], "columns": "atom | place at x = 0, in Å from the defect's middle | move to x = 1, in Å | moments at x = 0 and 1, in μB | Bader charges likewise", "nearest_atoms": ["Li1 | -0.51 -0.45 -0.76 | -0.03 -0.01 0.05 | 0.06 0.00 | 0.84 0.82", "N1 | 0.51 0.45 0.76 | -0.03 0.01 0.01 | 0.01 0.00 | -1.85 -1.85", "O1 | -1.36 -1.76 0.13 | -0.04 -0.01 0.03 | 0.03 0.00 | -1.43 -1.41", "O2 | -1.80 0.81 -0.90 | -0.01 0.01 0.01 | 0.01 0.00 | -1.42 -1.42", "O3 | 0.96 0.41 -1.86 | 0.02 0.09 0.00 | 0.03 0.00 | -1.46 -1.45", "Hf1 | -0.04 2.02 -0.57 | 0.01 0.00 -0.01 | 0.01 0.00 | 2.68 2.68", "Hf2 | 2.10 -0.68 -0.18 | -0.05 -0.02 -0.04 | 0.15 0.00 | 2.61 2.51", "Hf3 | -0.50 -1.05 1.99 | -0.01 0.00 0.00 | 0.01 0.00 | 2.73 2.72", "Hf4 | 1.66 1.46 2.37 | 0.00 -0.01 -0.01 | 0.00 0.00 | 2.73 2.72", "O4 | 2.91 -0.01 1.70 | -0.02 -0.01 -0.01 | 0.00 0.00 | -1.36 -1.36", "Hf5 | -3.08 -0.67 -0.14 | 0.00 0.00 0.01 | 0.02 0.00 | 2.74 2.73", "O5 | 1.07 3.03 1.02 | 0.00 -0.01 -0.01 | 0.00 0.00 | -1.41 -1.41", "O6 | 0.12 0.38 3.44 | 0.00 0.00 0.00 | 0.00 0.00 | -1.41 -1.41", "Hf6 | 0.41 -1.12 -3.26 | 0.01 0.00 0.09 | 0.13 0.00 | 2.66 2.46", "Hf7 | -0.03 -3.20 -0.67 | 0.01 0.08 -0.05 | 0.27 0.00 | 2.54 2.23", "O7 | -0.80 -2.62 -2.54 | 0.03 -0.08 -0.07 | 0.02 0.00 | -1.39 -1.38", "O8 | 1.66 -2.19 -1.69 | 0.12 -0.03 -0.03 | 0.06 0.00 | -1.47 -1.43", "O9 | -0.38 -1.76 -5.14 | 0.00 0.00 0.01 | 0.00 0.00 | -1.36 -1.36", "O10 | 0.58 -4.74 0.79 | 0.01 0.00 0.00 | 0.01 0.00 | -1.41 -1.41", "Hf8 | 2.58 -3.70 -2.82 | 0.00 -0.01 -0.02 | 0.03 0.00 | 2.76 2.73"]}, "curves_in_HSE06": {"columns": "x | Q in u½Å | the cell's energy in eV above its own minimum, of N_O–Li_i(-1) | of N_O–Li_i(-2). Brackets mark a point that the curve leaves out, as one charge's electrons are changing their state there or before it, and a dash one that wasn't obtained.", "points": ["-3.52 | -8.42 | 4.807 | –", "-1.20 | -2.87 | 0.321 | (0.732)", "-0.51 | -1.23 | 0.118 | (0.639)", "0.00 | 0.00 | 0.000 | 0.385", "0.25 | 0.60 | 0.032 | 0.238", "0.50 | 1.20 | 0.134 | 0.113", "0.75 | 1.79 | 0.310 | 0.030", "1.00 | 2.39 | 0.563 | 0.000", "1.55 | 3.70 | 1.408 | 0.163", "2.04 | 4.87 | 2.514 | 0.619", "2.53 | 6.06 | 3.980 | 1.413", "3.04 | 7.28 | 5.862 | 2.611"]}, "repeats": {"HSE06_in_96_sites_at_one_k_point": {"level_above_valence_band_eV": 5.62, "distance_u½Å": 2.39, "relaxation_energies_eV": [0.85, 0.68], "barriers_eV": {"electron": 0.14, "hole": "over 2.5"}, "sum_of_that_cell's_own_two_relaxation_energies_at_those_structures_eV": {"HSE06 in our DFT code": 0.879, "HSE06 in VASP 6.6.1, at 600 eV": 0.871, "the RPA on HSE06's orbitals, in our DFT code, for which one k-point is rough, above all in a narrow gap": 0.975}}, "HSE06_in_288_sites_at_one_k_point": {"level_above_valence_band_eV": 5.62, "distance_u½Å": 2.48, "relaxation_energies_eV": [0.84, 0.63], "barriers_eV": {"electron": 0.14, "hole": "over 2.5"}, "cross_sections_at_300_K_cm²": {"electron": 1e-18, "hole": "under 1e-24"}}}, "host_crystal": {"primitive_cell_Å": ["5.1136 0.0000 -0.0068", "0.0000 5.1816 0.0000", "-0.8647 0.0000 5.2237"], "supercell_matrix": [[-1, 2, -1], [1, 2, 1], [2, -1, -1]], "nearest_image_Å": 12.4, "means_over_directions_in_r²SCAN": {"optical_permittivity": 4.55, "static_permittivity": 17.6, "mean_longitudinal_optical_phonon_meV": 83}, "masses_of_one_band_and_valley_in_HSE06": {"electron": {"density_of_states": 1.6, "harmonic_mean": 1.3}, "hole": {"density_of_states": 3.1, "harmonic_mean": 2.7}}}, "notes_on_the_results": {"notes_with_values_in_HSE06_unless_they_name_another_method": ["N_O–Li_i(-1) is never the lowest charge (a negative U), by at least 0.02 eV: 0 and -2 are equal at 5.64 eV from the valence band's edge.", "In the search for starts this pair at -2 lay above its separated parts at every Fermi level, so there it isn't bound, and would last only while they can't move.", "In r²SCAN the level lies outside the gap, so one of the two charges would give up its carrier to a band."]}, "run_times": ["HSE06 relaxation and search for lower electronic states in our DFT code, 3 runs (145 atoms): 38 to 41 s each on one H100.", "HSE06 in our DFT code: both charges' relaxations, the points of both curves, and the searches for lower electronic states, 3 runs (97 to 289 atoms): 171 to 953 s each on one H100.", "HSE06 relaxation of the perfect supercell, and band edges in the primitive cell, in our DFT code, 3 runs (96 to 288 atoms): 12 to 42 s each on one H200.", "HSE06 electron–phonon couplings with the band edges in our DFT code, 2 runs (145 to 289 atoms): 71 to 323 s each on one H100.", "DD-r²SCAN in our DFT code: both charges' relaxations, the points of both curves, and the searches for lower electronic states (145 atoms): 347 s on one H100.", "DD-r²SCAN relaxation of the perfect supercell, and band edges in the primitive cell, in our DFT code (144 atoms): 17 s on one H200.", "HISS in our DFT code: both charges' relaxations, the points of both curves, and the searches for lower electronic states (145 atoms): 364 s on one H100.", "HISS relaxation of the perfect supercell, and band edges in the primitive cell, in our DFT code (144 atoms): 49 s on one H200.", "r²SCAN in our DFT code: both charges' relaxations, the points of both curves, and the searches for lower electronic states (145 atoms): 1,279 s on 32 vCPUs (Intel Xeon 6975P-C).", "r²SCAN relaxation of the perfect supercell, and band edges in the primitive cell, in our DFT code (144 atoms): 20 s on 32 vCPUs (AMD EPYC).", "two points in the RPA on HSE06's orbitals in our DFT code, in the small cell, 2 runs (97 atoms): 727 to 2,069 s each on one H100."]}